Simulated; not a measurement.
{"formula": "VNiCuZn", "space_group": "P4mm", "property": "altermagnetism and spin splitting", "method": {"name": "r²SCAN", "program": "dft", "known_error": "Its classing of a given order agreed with a second analysis for all 137 antiferromagnets in our tests, so it is as sure as the calculated order and structure."}, "notes": ["In the calculated order, spins are opposed in all of the V–V pairs at 2.59 Å and in none at 3.66 Å. The real crystal's pattern can be another.", "The remaining notes are on the crystal's structure and ground state.", "r²SCAN can give a metal moments that are too large, or that the real one lacks, and can choose the wrong order."], "values": {"is_altermagnet": false, "largest_spin_moment_within_a_sphere_μB": 1.02}, "structure": {"cell": {"a": 2.588, "c": 7.232}, "sites": [["V", "1a", 0, 0, 0], ["Ni", "1b", 0.5, 0.5, 0.244], ["Cu", "1b", 0.5, 0.5, 0.7328], ["Zn", "1a", 0, 0, 0.4806]], "relaxed_in": "r²SCAN", "starting_structure": "a calculated one from the Alexandria database"}, "ground_state": {"method": "r²SCAN", "program": "dft", "energy_above_hull_meV_per_atom": 53, "magnetic_order": "antiferromagnetic"}, "notes_on_the_results": {"notes": ["It isn't an altermagnet, since a translation takes one spin's atoms to the other's, which makes the two spins' bands the same at every k-point. None of the orders that were searched is one."]}}